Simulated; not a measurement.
{"formula": "FeZrF6", "space_group": "P-1", "property": "relaxed structure and formation energy", "method": {"name": "r²SCAN+U (U = 2.5 eV on Fe)", "program": "dft", "known_error": "On oxides and halides with a U in our tests, it missed measured formation enthalpies by 0.03 eV per atom and volumes by 1% on average. Its competing phases and elements may have used any of our builds. Put on one zero, their energies agreed within 0.13 meV per atom in nine of ten, but about one magnetic run in fifty ended in another state."}, "notes": ["The hull is built from a list of measured and predicted phases of these elements, in the same method. Most of those were relaxed by a learned potential and then loosely by DFT, which in a few left the potential's cell as it was.", "The energies of the metals with a U, and of O₂, F₂ and Cl₂, each have a shift that is fitted to measured formation enthalpies.", "In our tests on fluorides of Cr and Co, the method favoured the metal's higher valence by about 0.2 eV per metal atom, which bears on the energy above the hull.", "A label such as F1 counts that element's sites, in the structure's order.", "The formation energy is relative to Fe's fitted energy, ω-Zr (not its usual form) and F₂'s fitted energy.", "Its gap is called direct or indirect in the zone of the magnetic cell, which is twice as large as the crystal's primitive cell and folds its bands.", "In our tests on five chlorides and bromides, the gap in r²SCAN with a U was up to 1.5 eV too narrow. We have tested no fluoride, whose gap may be several eV too narrow.", "r²SCAN+U can choose the wrong magnetic order, or give one to a crystal that really has none.", "With a U, an order of the d orbitals can distort a crystal far more than it really does."], "caution": "Some of these results are doubtful; see the notes after them.", "values": {"formation_energy_eV_per_atom": -3.47, "energy_above_hull_meV_per_atom": 20, "band_gap_eV": 3.21, "gap_is_direct": false, "least_direct_gap_eV": 3.24, "density_g_per_cm3": 3.49, "volume_Å3_per_atom": 15.53, "magnetic_order": "antiferromagnetic", "kind_of_order_is_decided_in_this_method": true, "net_moment_μB_per_formula_unit": 0.0, "dimensions_of_bonding": 3, "is_polar": false, "nearest_neighbours_Å": {"Zr–F": 2.01, "Fe–F": 2.02}, "neighbours": {"Fe": "6 F (2 at 2.02 and 4 at 2.09 Å) [FeF₆ octahedron]", "Zr": "6 F (4 at 2.01 and 2 at 2.03 Å) [ZrF₆ octahedron]", "F1": "1 Fe at 2.02 Å and 1 Zr at 2.03 Å (Fe–F–Zr 153°)", "F2": "1 Zr at 2.01 Å and 1 Fe at 2.09 Å (Zr–F–Fe 152°)", "F3": "1 Zr at 2.01 Å and 1 Fe at 2.09 Å (Zr–F–Fe 152°)"}, "shortest_distances_of_other_pairs_Å": {"Fe–Zr": 3.94}, "lowest_mixture_of_other_formulas": [{"formula": "ZrF4", "space_group": "P2_1/c", "share_of_atoms": 0.625, "formation_energy_eV_per_atom": -4.062, "structure_is_from": "the Materials Project"}, {"formula": "FeF2", "space_group": "P4_2/mnm", "share_of_atoms": 0.375, "formation_energy_eV_per_atom": -2.537, "structure_is_from": "the Materials Project"}], "energy_above_that_mixture_meV_per_atom": 20}, "structure": {"cell": {"a": 5.452, "b": 5.506, "c": 5.688, "alpha": 90.55, "beta": 118.15, "gamma": 119.57}, "sites": [["Fe", "1a", 0, 0, 0], ["Zr", "1g", 0, 0.5, 0.5], ["F", "2i", 0.0839, 0.8356, 0.7477], ["F", "2i", 0.0937, 0.7473, 0.2574], ["F", "2i", 0.4908, 0.6544, 0.745]], "relaxed_in": "r²SCAN+U (U = 2.5 eV on Fe)", "before_relaxation": {"source": "a calculated one from the Materials Project", "space_group": "R-3", "cell": {"a": 5.632, "c": 13.745}, "sites": [["Fe", "3a", 0, 0, 0], ["Zr", "3b", 0, 0, 0.5], ["F", "18f", 0.0062, 0.4285, 0.2511]]}}, "notes_on_the_results": {"notes": ["DFT reaches this structure both by itself and after a learned potential has taken the relaxation's first steps. No distortion of lower symmetry was looked for, except any that an order of spins or orbitals brings, so the crystal may be unstable against one.", "The crystal's relaxation began in space group R-3 with 8 atoms in the primitive cell, and didn't keep that symmetry.", "Through its 6 F, Fe shares corners with 6 Zr. Through its 6 F, Zr shares corners with 6 Fe.", "Another structure of this formula, one from the Materials Project in space group Immm, lies 2 meV per atom above the crystal, which counts as a tie, and its volume is about 9% larger.", "Occupations of the d shells' natural orbitals, out of 1 for each spin, with U = 2.5 eV on Fe: Fe, majority 1.00 × 3, 0.99 × 2 and minority 0.99, 0.08, 0.06, 0.02 × 2.", "The electrons with a U may settle in several states, and this is the lowest that a search found in this cell. The orbitals with a U have less symmetry than the starting structure, and the atoms were free to follow."]}, "run_times": {"relaxation_and_ground_state": ["r²SCAN+U single point, 2 runs (8 atoms, 4×4×4 k-mesh, spin-polarised): 6 to 28 s each on 4 vCPUs (AMD EPYC).", "r²SCAN+U search for the lowest filling of the orbitals, 4 runs (8 atoms, spin-polarised, light settings): from 45 s (16 k-points) to 83 s (3×3×3 k-mesh) on 4 vCPUs, summing to 4.4 min.", "r²SCAN+U search for the lowest filling of the orbitals (16 atoms, 12 k-points, spin-polarised, light settings): 24 s on 16 vCPUs (AMD EPYC).", "r²SCAN+U single point, 11 runs: from 11 s (8 atoms, 4×4×4 k-mesh, spin-polarised) to 27 s (8 atoms, 80 k-points, spin-polarised, light settings) on 4 vCPUs, summing to 3.4 min.", "r²SCAN+U single point, 9 runs (spin-polarised): from 12 s (16 atoms, 40 k-points, light settings) to 42 s (16 atoms, 196 k-points) on 16 vCPUs, summing to 2.6 min.", "r²SCAN+U single point (16 atoms, 24 k-points, spin-polarised, light settings): 3 s on one H100 GPU.", "r²SCAN+U relaxation, 5 runs (8 atoms, spin-polarised): from 16 s (4×4×4 k-mesh, 4 steps) to 2.8 min (80 k-points, 23 steps) on 4 vCPUs, summing to 7.9 min.", "r²SCAN+U relaxation, 2 runs (8 atoms, spin-polarised, 2 steps): 26 s (392 k-points) and 41 s (7×7×7 k-mesh) on 16 vCPUs.", "r²SCAN+U single point with band energies, 2 runs (16 atoms, 196 k-points, spin-polarised): 39 s (bands at 51 k-points) and 41 s (bands at 145 k-points) on 16 vCPUs (Intel Xeon).", "r²SCAN+U single point with band energies (16 atoms, 196 k-points, bands at 15 k-points, spin-polarised): 49 s on 4 vCPUs (AMD EPYC 9R45).", "Together these used 2.6 vCPU-hours and 3 s of an H100."]}}